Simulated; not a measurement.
{"formula": "Ba6Ca", "space_group": "R-3m", "property": "magnetic ground state among collinear orders", "method": {"name": "r²SCAN", "program": "dft", "known_error": "On metals with no moment on V to Ni or in an f shell in our tests, it told rightly whether a magnet has a net moment or is an antiferromagnet in 4 of 7, gave moments to 7 of 18 that have no magnetic order, and made weak magnets' moments several times too large. Its competing phases and elements may have used any of our builds. Put on one zero, their energies agreed within 0.13 meV per atom in nine of ten, but about one magnetic run in fifty ended in another state."}, "notes": ["The moments are spins alone, and a site's is that within a sphere whose radius is about 0.4 of its atom's shortest bond.", "A label such as Ba2 counts that element's sites, in the structure's order."], "caution": "Some of these results are doubtful; see the notes after them.", "structure": {"cell": {"a": 7.039, "c": 30.338}, "sites": [["Ba", "6c", 0, 0, 0.1398], ["Ba", "6c", 0, 0, 0.2872], ["Ba", "6c", 0, 0, 0.427], ["Ca", "3a", 0, 0, 0]], "relaxed_in": "r²SCAN", "starting_structure": "a calculated one from the Alexandria database"}, "values": {"magnetic_order": "antiferromagnetic", "kind_of_order_is_decided_in_this_method": true, "net_moment_μB_per_formula_unit": 0.0}, "ground_state": {"method": "r²SCAN", "program": "dft", "energy_above_hull_meV_per_atom": 0}, "notes_on_the_results": {"notes": ["By their coarse meshes of k-points, the list's energies can be several meV off.", "Spins are opposed in 2/3 of the Ba2–Ca pairs at 4.30 Å and in 2/3 of the Ba2–Ba2 pairs at 4.94 Å. The spins form alternating (101) layers, 1.7 to 2.5 Å apart. DFT often gives a metal weak moments that the real one lacks, so this one's may not be real.", "This is the lowest state found from nine collinear starts. The list's distances and energies, per magnetic atom, are from rougher runs with fewer k-points, on the structure relaxed from parallel spins. With the two compared states relaxed and with the full k-points, this state lies 28 meV per magnetic atom below the state whose large Ba spins are parallel. The list leaves out further states, from −3.9 up. The atoms that count as magnetic here are 1/3 of the Ba and all of the Ca.", "In its magnetic order, a distortion strains the crystal by up to 0.9% and shifts atoms by up to 0.06 Å, which is averaged out in the structure that is given."]}}